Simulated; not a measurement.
{"formula": "CaSiO3", "space_group": "P2_1/c", "property": "spin–orbit splittings at the band edges", "method": {"name": "r²SCAN with spin–orbit coupling", "program": "dft", "known_error": "In our tests on 11 semiconductors with no atom heavier than tellurium, r²SCAN's split-off energies were typically 5% under the measured ones (in Carrier and Wei, arXiv:cond-mat/0403409), while its gaps are usually too narrow, and its spin splittings have had only one test against measurement (Sakano et al., arXiv:1205.3005)."}, "notes": ["The bands, and so the gap, were made self-consistent with spin–orbit coupling, with no atom moved.", "The crystal has an inversion, which with time reversal keeps every level twofold, so no band's spins are split.", "Coordinates of k are in the reciprocal axes of the conventional cell.", "The remaining notes are on the crystal's structure and ground state.", "A crystal with this formula and space group has been made, but this one began from another, predicted structure, and needn't have the same arrangement of atoms.", "The gap in r²SCAN is typically 20 to 30% too narrow, by our tests."], "caution": "The crystal's structure or ground state is in some doubt; see the notes after the results.", "values": {"r²SCAN_gap_without_the_coupling_eV": 5.71, "r²SCAN_gap_with_the_coupling_eV": 5.71, "valence_top_at": "zone-boundary point k = (0.5, 0, 0)", "conduction_bottom_at": "Γ", "valence_spin_splitting_meV": 0, "valence_spin_splitting_coefficient_α_eV_Å": 0, "conduction_spin_splitting_meV": 0, "conduction_spin_splitting_coefficient_α_eV_Å": 0}, "structure": {"cell": {"a": 7.144, "b": 5.92, "c": 12.83, "beta": 115.28}, "sites": [["Ca", "4e", 0.2153, 0.1063, 0.1257], ["Ca", "4e", 0.2573, 0.5756, 0.35], ["Si", "4e", 0.1501, 0.0896, 0.4071], ["Si", "4e", 0.4451, 0.6539, 0.1241], ["O", "4e", 0.0095, 0.6263, 0.8502], ["O", "4e", 0.0448, 0.1694, 0.9044], ["O", "4e", 0.3028, 0.1096, 0.3382], ["O", "4e", 0.3142, 0.0607, 0.5448], ["O", "4e", 0.3888, 0.6207, 0.5484], ["O", "4e", 0.4282, 0.6721, 0.2433]], "relaxed_in": "r²SCAN", "starting_structure": "a calculated one from the Alexandria database"}, "ground_state": {"method": "r²SCAN", "program": "dft", "energy_above_hull_meV_per_atom": 30, "magnetic_order": "none"}, "notes_on_the_results": {"notes": ["Without the coupling, neither edge is a threefold level that lies clear of the other bands, so no split-off energy is given.", "The remaining notes are on the crystal's structure and ground state.", "The crystal lies 30 meV per atom above another structure of this formula, a measured one (COD 9005777) in space group P-1."]}, "run_times": {"this_property": ["r²SCAN+SOC single point with band energies (40 atoms, 24 k-points, with a search for the band edges over many further k-points): 34 s on 16 vCPUs (AMD EPYC)."]}}